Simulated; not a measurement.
{"title": "Surface group's replacement, on hydroxylated wurtzite ZnO(0001), with 5.6 bridging OH per nm²: H₂O₂ replaces a surface OH with OOH, releasing H₂O", "sort": "surface group's replacement", "process": "Steps of this sort occur in a surface's treatment before or during atomic layer deposition. These molecules and this surface are one of many combinations that were calculated for comparison, and need not be a working process.", "equation": "OH* + H₂O₂ → OOH* + H₂O", "notation": "A star marks what is bound to the surface.", "surface": "hydroxylated wurtzite ZnO(0001), with 5.6 bridging OH per nm²", "molecules": ["H₂O₂, hydrogen peroxide", "H₂O, water"], "series": [{"series": "on several surfaces: H₂O₂ replaces a surface OH with OOH, releasing H₂O", "what_changes": "the surface", "here": "hydroxylated wurtzite ZnO(0001), with 5.6 bridging OH per nm²"}, {"series": "on hydroxylated wurtzite ZnO(0001), with 5.6 bridging OH per nm²: HY replaces a surface OH with Y, releasing H₂O", "what_changes": "the molecule HY", "here": "H₂O₂"}], "method": {"slab": "The slab was cut from the bulk crystal, with 4 bilayers, of which the lowest 2 are held. It has one OH for every two top Zn, at places that were sought with the learned potential PET-MAD and ranked in r²SCAN+rVV10. Its back has H on half of the O, which fills its bands. The cell has r²SCAN+rVV10's own lattice constants. The slab is undoped, so the field of the crystal's spontaneous polarisation isn't screened by carriers. For this record DFT relaxed all but the 54 held atoms of the slab's 114 (Zn₄₈H₁₂O₅₄), in a periodic cell of 11.17 by 11.17 Å at 120° (1.08 nm²) that is 27.5 Å high.", "dft": "Plane-wave PAW DFT in our DFT code, with a cutoff of 540 eV (around which the plane waves fade out), the Γ point alone, Gaussian smearing of 0.01 eV and a dipole correction. Each gas is one molecule in a box, at the same cutoff. Structures were converged on r²SCAN+rVV10's own forces, to 0.03 eV/Å unless a doubt says otherwise, by our optimiser, in which a learned potential only chooses the next point. Each energy is then a single point with a search for lower electronic states, magnetic ones included. The values in HSE06-D3(BJ), rev-vdW-DF2, RPBE and ωB97M-V are such single points on r²SCAN+rVV10's structures, and not those methods' own minima or saddles. RPBE has no dispersion term, so can put a state that dispersion binds, as it does a large adsorbed molecule, far too high.", "search": "Paths were searched with the potential PET-MAD (PET-MAD-S 1.6, learned from r²SCAN without spin), with D3(BJ) added. From 6 choices of reacting atoms it relaxed 203 poses with the bonds half made, tried to climb from 27 of them to saddles, and drove the bonds from 20 other starts, and found 22 paths, repeats included. The choices were of these sorts: in place of an OH bonded to three Zn, with the molecule's hydrogen going straight to the OH; in place of an OH bonded to three Zn, with the molecule's proton passed on by an OH bonded to three Zn. A second learned potential made 146 further searches for saddles and relaxed 200 poses of the adsorbed gas. One of the lowest paths was then tried in DFT. A lower path, or another reaction altogether, may exist. Any barrier between the gas and the path's start wasn't searched for in DFT.", "zero_point_terms": "They are harmonic, from the vibrations of 19 atoms at and around the reacting bonds, with all the others held. Each is for r²SCAN+rVV10's own states, and needn't suit a method whose value is between others.", "warnings": "The optimiser's points go through the program's interface for dynamics, which can warn of a trajectory's energy whenever the search jumps to an unrelated structure. A real change of electronic state at a given structure shows against its single point, and is then listed as a doubt."}, "known_errors": ["This sort of step hasn't been checked against measurements. Where 17 of our saddles' energies from the gas were set against experiments, mostly for small molecules on silicon and metals, r²SCAN+rVV10 was off by 0.38 eV on average (70% of their mean size), and too low in 16. On the same structures the error was 0.30 eV (55%) in rev-vdW-DF2, 0.28 eV (51%) in RPBE.", "In 97 random steps of this kind, searched with one potential, a second search with twice the tries found a path more than 0.1 eV lower, or one with no barrier, in 16, where barriers averaged 0.9 eV. Three slower ones hadn't ended, and neither search can find a mechanism that wasn't among its routes.", "On our structures, mostly of non-metals, VASP's single points repeated 133 of r²SCAN+rVV10's barriers to 0.008 eV on average (1% of their mean size), and 159 reaction energies to 0.012 eV (1%). A finer k-mesh moved such values by under 0.01 eV on average (under 1%), and by 0.17 eV at most.", "Energies are electronic ones, extrapolated to no smearing, with no zero-point, thermal or entropy terms and no spin–orbit coupling. They hold for this slab and coverage, and the slab's size wasn't varied for this case."], "doubts": ["Some of these results are doubtful; see the notes after them."], "reacting_bonds": {"site_and_mechanism": "in place of an OH bonded to three Zn, with the molecule's hydrogen going straight to the OH", "bonds_to_form": ["H117–O106", "Zn92–O115"], "bonds_to_break": ["O115–H117"], "bonds_free_to_break_or_stay": ["Zn92–O106", "Zn94–O106", "Zn102–O106"]}, "outcome": "No barrier was found along this path. DFT followed it downhill to the reacted state. It starts 0.13 eV below the reactants apart, with the gas's nearest atom 2.7 Å from one of the surface's. The gas can also stay whole, as the adsorbed complex, and the barrier from that is unknown. The path's largest rise is from the path's end to the products apart.", "values": [{"quantity": "barrier from the path's start to its end", "definition": "No saddle was found, in r²SCAN+rVV10. The other methods didn't test that.", "eV": {"r²SCAN+rVV10": 0.0}}, {"quantity": "largest rise", "definition": "Each method's own largest rise from one state to a later one, between the reactants and the products, among the states that it calculated, but for the adsorbed complex. In r²SCAN+rVV10 it's from the path's end to the products apart.", "eV": {"r²SCAN+rVV10": 0.99, "HSE06-D3(BJ)": 0.93, "rev-vdW-DF2": 0.85, "RPBE": 0.42, "ωB97M-V": 0.93}, "agreement": "The slab's 4 methods with dispersion span 0.14 eV, or 14% of r²SCAN+rVV10's value.", "zero_point_term_to_add_eV": {"r²SCAN+rVV10": -0.14}}, {"quantity": "adsorption energy", "definition": "The energy of the adsorbed complex less that of the reactants apart. It's negative where the gas binds, before it reacts. Only places near the reacting sites were searched.", "eV": {"r²SCAN+rVV10": -1.61, "HSE06-D3(BJ)": -1.53, "rev-vdW-DF2": -1.47, "RPBE": -0.86, "ωB97M-V": -1.35}, "agreement": "The slab's 4 methods with dispersion agree on the sign, and span 0.26 eV, or 16% of r²SCAN+rVV10's value. RPBE, without dispersion, has the same sign as r²SCAN+rVV10.", "zero_point_term_to_add_eV": {"r²SCAN+rVV10": 0.01}}, {"quantity": "reaction energy", "definition": "The energy of the products apart less that of the reactants apart. It's negative where the step releases energy. The surface after was relaxed from this path's end, and may not be in its lowest form.", "eV": {"r²SCAN+rVV10": -0.68, "HSE06-D3(BJ)": -0.68, "rev-vdW-DF2": -0.68, "RPBE": -0.51, "ωB97M-V": -0.58}, "agreement": "The slab's 4 methods with dispersion agree on the sign, and span 0.10 eV, or 15% of r²SCAN+rVV10's value. RPBE, without dispersion, has the same sign as r²SCAN+rVV10.", "zero_point_term_to_add_eV": {"r²SCAN+rVV10": -0.03}}, {"quantity": "reaction energy before anything leaves", "definition": "The energy of the path's end less that of the reactants apart.", "eV": {"r²SCAN+rVV10": -1.67, "HSE06-D3(BJ)": -1.61, "rev-vdW-DF2": -1.52, "RPBE": -0.93, "ωB97M-V": -1.51}, "agreement": "The slab's 4 methods with dispersion agree on the sign, and span 0.16 eV, or 10% of r²SCAN+rVV10's value. RPBE, without dispersion, has the same sign as r²SCAN+rVV10.", "zero_point_term_to_add_eV": {"r²SCAN+rVV10": 0.12}}, {"quantity": "desorption energy of what leaves", "definition": "The energy of the products apart less that of the path's end. It includes the surface's relaxation afterwards, and no barrier to it was searched for.", "eV": {"r²SCAN+rVV10": 0.99, "HSE06-D3(BJ)": 0.93, "rev-vdW-DF2": 0.85, "RPBE": 0.42, "ωB97M-V": 0.93}, "agreement": "The slab's 4 methods with dispersion agree on the sign, and span 0.14 eV, or 14% of r²SCAN+rVV10's value. RPBE, without dispersion, has the same sign as r²SCAN+rVV10.", "zero_point_term_to_add_eV": {"r²SCAN+rVV10": -0.14}}], "notes": ["A separate search over sites and conformers found no product of this equation alone that lies more than 0.05 eV below this path's.", "DFT's first path had no barrier, and ended on the surface, before anything left, at -1.67 eV from the reactants apart in r²SCAN+rVV10. It then tried the proposed paths whose products the potential put lower. That gave no path, so this record gives the first."], "states": {"about": "All of these are r²SCAN+rVV10's, unless a key names another method. An atom's number is its place in the cell, and a bonded neighbour is any atom within about 1.3 times the sum of the covalent radii, which at a saddle can be a mere contact. Energies count from the surface before the step, with any arriving gas far away. Stiff vibrations are the harmonic ones above 1300 cm⁻¹, of the atoms around the reacting bonds alone. A slab's gap and edges are those of the whole thin slab at its k-points, surface states and underside included, so they aren't the material's own. Where a molecule has no bound empty level, its LUMO is a state of its box. The dipole is the whole cell's, and is positive where its positive end is on top.", "in_order": [{"state": "the surface before the step", "is": "a minimum", "lengths_Å": {"Zn92–O106": 2.2, "Zn94–O106": 2.21, "Zn102–O106": 2.09}, "stiff_vibrations_per_cm": [3830, 3831, 3832], "bonded_neighbours_Å": {"Zn92": "O85 1.98, O83 2.05, O80 2.06, O106 2.20, O103 2.20", "Zn94": "O90 1.98, O80 2.05, O82 2.05, O105 2.20, O106 2.21", "Zn102": "O85 1.94, O90 1.94, O84 1.95, O106 2.09", "O106": "H112 0.96, Zn102 2.09, Zn92 2.20, Zn94 2.21"}, "bader_charges_e": {"Zn92": 1.34, "Zn94": 1.34, "Zn102": 1.29, "O106": -1.25}, "gap_eV": {"r²SCAN+rVV10": 1.57, "HSE06-D3(BJ)": 2.86}, "band_edges_from_the_vacuum_eV": {"r²SCAN+rVV10": {"highest_filled": -4.23, "lowest_empty": -2.67}, "HSE06-D3(BJ)": {"highest_filled": -4.99, "lowest_empty": -2.13}}, "dipole_e_Å": 0.35}, {"state": "the arriving gas", "is": "a molecule of H₂O₂", "lengths_Å": {"O115–H117": 0.97}, "stiff_vibrations_per_cm": [1332, 1444, 3758, 3761], "bonded_neighbours_Å": {"O115": "H117 0.97, O116 1.45", "H117": "O115 0.97"}, "bader_charges_e": {"O115": -0.57, "H117": 0.57}, "homo_lumo_gap_eV": {"r²SCAN+rVV10": 5.92, "HSE06-D3(BJ)": 7.33}}, {"state": "the adsorbed complex", "is": "a minimum off the path, the lowest that was found with the gas whole, which may lie at another site", "energy_eV": -1.61, "lengths_Å": {"O115–H117": 1.1, "O116–Zn93": 2.09, "O115–Zn96": 2.1}, "stiff_vibrations_per_cm": [1412, 1580, 1642, 1748, 3821, 3829, 3842], "bonded_neighbours_Å": {"Zn93": "O86 2.00, O81 2.01, O84 2.02, O116 2.09", "Zn96": "O89 2.00, O79 2.02, O84 2.04, O115 2.10, O108 2.30", "O115": "H117 1.10, O116 1.47, Zn96 2.10", "O116": "H118 1.12, O115 1.47, Zn93 2.09", "H117": "O115 1.10"}, "bader_charges_e": {"Zn93": 1.33, "Zn96": 1.33, "O115": -0.68, "O116": -0.68, "H117": 0.64, "sum over the atoms from the gas": -0.08}, "gap_eV": {"r²SCAN+rVV10": 1.61, "HSE06-D3(BJ)": 2.93}, "dipole_e_Å": -0.2, "other_bonds_since_the_reactants": "Zn93–O116 and Zn96–O115 formed, and Zn93–O104 and Zn96–O104 parted"}, {"state": "the path's start", "is": "no minimum, but the point from which DFT's free relaxation began, as the potential's search placed it", "energy_eV": -0.13, "lengths_Å": {"H117–O106": 3.24, "Zn92–O115": 4.61, "O115–H117": 0.97, "Zn92–O106": 2.2, "Zn94–O106": 2.22, "Zn102–O106": 2.1}}, {"state": "the path's end", "is": "a minimum", "energy_eV": -1.67, "lengths_Å": {"H117–O106": 1.02, "Zn92–O115": 2.06, "O115–H117": 1.56, "Zn92–O106": 3.67, "Zn94–O106": 3.92, "Zn102–O106": 2.03}, "stiff_vibrations_per_cm": [1401, 1740, 2693, 3163, 3284, 3829, 3841], "bonded_neighbours_Å": {"Zn92": "O85 2.01, O115 2.06, O83 2.06, O80 2.06, O103 2.23", "Zn94": "O90 1.95, O80 1.95, O82 1.99, O116 2.06", "Zn102": "O85 1.94, O84 1.94, O90 1.97, O106 2.03", "O106": "H112 0.99, H117 1.02, Zn102 2.03", "O115": "O116 1.49, Zn92 2.06", "H117": "O106 1.02"}, "bader_charges_e": {"Zn92": 1.34, "Zn94": 1.3, "Zn102": 1.3, "O106": -1.27, "O115": -0.63, "H117": 0.63}, "gap_eV": {"r²SCAN+rVV10": 1.57, "HSE06-D3(BJ)": 2.92}, "dipole_e_Å": -0.21, "other_bonds_since_the_reactants": "Zn94–O116 formed, and Zn91–O105 and Zn94–O105 parted"}, {"state": "the surface after the step", "is": "a minimum", "lengths_Å": {"Zn92–O115": 2.18}, "stiff_vibrations_per_cm": [1498, 2411, 3830, 3864], "bonded_neighbours_Å": {"Zn92": "O85 1.99, O80 2.06, O83 2.08, O103 2.17, O115 2.18", "Zn94": "O90 1.96, O80 1.98, O82 1.98, O116 2.04", "Zn102": "O84 1.96, O90 1.96, O85 1.97, O115 2.05", "O115": "O116 1.48, Zn102 2.05, Zn92 2.18"}, "bader_charges_e": {"Zn92": 1.34, "Zn94": 1.3, "Zn102": 1.29, "O115": -0.65}, "gap_eV": {"r²SCAN+rVV10": 1.39, "HSE06-D3(BJ)": 2.75}, "band_edges_from_the_vacuum_eV": {"r²SCAN+rVV10": {"highest_filled": -4.89, "lowest_empty": -3.49}, "HSE06-D3(BJ)": {"highest_filled": -5.75, "lowest_empty": -3.01}}, "dipole_e_Å": -0.17, "other_bonds_since_the_reactants": "Zn94–O116 and Zn102–O115 formed, and Zn91–O105 and Zn94–O105 parted"}, {"state": "the leaving gas", "is": "a molecule of H₂O", "lengths_Å": {"H117–O106": 0.96}, "stiff_vibrations_per_cm": [1642, 3810, 3912], "bonded_neighbours_Å": {"O106": "H112 0.96, H117 0.96", "H117": "O106 0.96"}, "bader_charges_e": {"O106": -1.14, "H117": 0.57}, "homo_lumo_gap_eV": {"r²SCAN+rVV10": 7.22, "HSE06-D3(BJ)": 7.97}}]}, "structures": {"about": "Positions in Å of the reacting groups and the atoms that hold them, with the vacuum along +z. The slab is periodic in its plane, so two bonded atoms may be printed a cell apart. The minima and saddles are r²SCAN+rVV10's.", "the path's start": "O80 1.80 6.41 14.98; O82 1.81 3.19 14.97; O83 1.81 9.64 14.97; O84 -3.78 6.41 14.97; O85 -1.04 8.03 14.61; O90 -1.04 4.81 14.61; Zn92 0.68 8.03 15.58; Zn94 0.69 4.80 15.57; Zn102 -1.86 6.42 15.32; O103 -0.30 9.64 16.70; O105 -0.30 3.19 16.70; O106 -0.30 6.42 16.72; H112 -0.48 6.46 17.67; O115 1.26 6.69 19.95; O116 2.27 6.95 20.96; H117 1.81 6.50 19.18; H118 2.07 6.24 21.58", "the path's end": "O80 1.86 6.49 14.84; O82 1.76 3.11 15.00; O83 1.82 9.68 14.99; O84 -3.91 6.36 14.83; O85 -0.99 7.94 14.69; O90 -0.98 4.85 14.71; Zn92 0.77 8.04 15.67; Zn94 0.88 4.87 15.29; Zn102 -2.03 6.42 15.28; O103 -0.30 9.68 16.72; O105 -1.50 3.84 17.31; O106 -2.09 6.43 17.32; H112 -2.05 5.46 17.50; O115 0.42 6.90 17.35; O116 0.77 5.45 17.27; H117 -1.13 6.74 17.47; H118 -0.06 4.98 17.54"}, "notes_on_the_results": {"doubts": ["The old group bridged, but at the path's end O115 has no bond to Zn94 and Zn102. The new group takes that place only once the old one has gone, as the reaction energy includes."]}, "run_times": ["search for the step's paths with the learned potential PET-MAD and D3(BJ) (118 atoms): 5,772 s on 16 vCPUs (AMD EPYC).", "first guesses at the step's saddles with the learned potential PET-MAD and D3(BJ) (118 atoms): 650 s on 16 vCPUs (AMD EPYC).", "searches for saddles and their ends with a learned potential, and not DFT, 3 runs (118 atoms): 21 to 548 s each on one shared H100.", "turning groups about their bonds, with no energies: 4 s on 4 vCPUs (Intel Xeon).", "relaxations with a learned potential, and not DFT, 2 runs (115 to 118 atoms): 36 to 75 s each on one shared H100.", "checks of the proposed structures with the learned potential PET-MAD and D3(BJ), 2 runs (118 atoms): 36 to 216 s each on 8 vCPUs (Intel Xeon).", "r²SCAN+rVV10 relaxation in our DFT code, with the learned potential PET-MAD choosing the steps, 23 runs (114 to 118 atoms): 33 to 303 s each on 16 vCPUs (AMD EPYC, Intel Xeon).", "r²SCAN+rVV10 single point in our DFT code, with a search for lower electronic states, 25 runs (114 to 118 atoms): 41 to 224 s each on 16 vCPUs (AMD EPYC, AMD EPYC 9755, Intel Xeon, Intel Xeon 6975P-C).", "r²SCAN+rVV10 relaxation of a molecule in our DFT code, with the learned potential PET-MAD choosing the steps, 3 runs (3 to 4 atoms): 16 to 30 s each on 8 vCPUs (AMD EPYC, Intel Xeon).", "r²SCAN+rVV10 single point of a molecule in our DFT code, with a search for lower electronic states, 3 runs (3 to 4 atoms): 11 to 22 s each on 8 vCPUs (AMD EPYC, AMD EPYC 9755).", "r²SCAN+rVV10 search for saddles and their ends in our DFT code, with the learned potential PET-MAD choosing the steps, 2 runs (118 atoms): 280 to 2,672 s each on 16 vCPUs (AMD EPYC, Intel Xeon).", "search for the lowest product with the learned potential PET-MAD and D3(BJ) (118 atoms): 396 s on 16 vCPUs (Intel Xeon).", "rev-vdW-DF2 single point of a molecule in our DFT code, with a search for lower electronic states, 3 runs (3 to 4 atoms): 14 to 34 s each on 8 vCPUs (AMD EPYC, AMD EPYC 9755).", "RPBE single point of a molecule in our DFT code, with a search for lower electronic states, 3 runs (3 to 4 atoms): 7 to 8 s each on 8 vCPUs (AMD EPYC, AMD EPYC 9755).", "HSE06-D3(BJ) single point of a molecule in our DFT code, with a search for lower electronic states, 3 runs (3 to 4 atoms): 13 to 15 s each on 8 vCPUs (AMD EPYC, AMD EPYC 9755).", "ωB97M-V single point of a molecule in our DFT code, with a search for lower electronic states, 3 runs (3 to 4 atoms): 37 to 74 s each on 8 vCPUs (AMD EPYC, AMD EPYC 9755).", "rev-vdW-DF2 single point in our DFT code, with a search for lower electronic states, 4 runs (114 to 118 atoms): 48 to 128 s each on 16 vCPUs (AMD EPYC, AMD EPYC 9755, Intel Xeon).", "RPBE single point in our DFT code, with a search for lower electronic states, 4 runs (114 to 118 atoms): 33 to 35 s each on 16 vCPUs (AMD EPYC, Intel Xeon 6975P-C).", "HSE06-D3(BJ) single point in our DFT code, with a search for lower electronic states (114 atoms): 16 s on one H200.", "ωB97M-V single point in our DFT code, with a search for lower electronic states (114 atoms): 21 s on one H200.", "rev-vdW-DF2 single points on 3 structures in our DFT code, with a search for lower electronic states (118 atoms): 157 s on 16 vCPUs (AMD EPYC).", "RPBE single points on 3 structures in our DFT code, with a search for lower electronic states (118 atoms): 83 s on 16 vCPUs (AMD EPYC).", "HSE06-D3(BJ) single points on 3 structures in our DFT code, with a search for lower electronic states (118 atoms): 65 s on one H100.", "ωB97M-V single points on 3 structures in our DFT code, with a search for lower electronic states (118 atoms): 69 s on one H100.", "r²SCAN+rVV10 force constants by finite differences in our DFT code, 7 runs (114 to 118 atoms): 627 to 1,685 s each on 16 vCPUs (AMD EPYC, AMD EPYC 9755, Intel Xeon).", "r²SCAN+rVV10 force constants by finite differences in our DFT code, 3 runs (3 to 4 atoms): 49 to 93 s each on 8 vCPUs (AMD EPYC, AMD EPYC 9755).", "HSE06-D3(BJ) single point in our DFT code, with a search for lower electronic states, 3 runs (114 to 118 atoms): 13 to 17 s each on one H100.", "ωB97M-V single point in our DFT code, with a search for lower electronic states, 3 runs (114 to 118 atoms): 27 to 28 s each on one H100."]}